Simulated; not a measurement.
{"formula": "Sr2ScTaO6", "space_group": "P2_1/c", "property": "lattice thermal conductivity", "of": {"temperature_K": 300}, "method": {"name": "the phonons' Boltzmann equation with three-phonon, four-phonon and isotope scattering, and wave-like tunnelling between branches, on forces from r²SCAN", "program": "The DFT code, phono3py 4.13 and FourPhonon 1.3, with our own scripts for the force constants", "known_error": "In our test of r²SCAN near 300 K on 44 crystals that are bonded in three dimensions, it lay typically 13% above single crystals' measured values and 50% above polycrystals', and one in ten was off by a factor of 2."}, "notes": ["The crystal is taken as perfectly ordered, and any mixing of its elements on one kind of site, as in a solid solution, would usually lower the conductivity, and greatly if their masses differ widely.", "The conductivity is a mean over directions, for the perfect lattice as it is at 0 K, whether or not that survives to this temperature.", "The force constants were fitted to the forces in 70 randomly displaced supercells, with Born charges found by perturbation theory with r²SCAN.", "The strongest bonds set the cubic forces' share, which says little of a loosely held atom.", "The carriers' medians are weighted by the heat that each mode carries, and that of the free path needn't be the product of the other two. These medians follow whichever modes still carry the heat, so more scattering can raise them.", "Branches are counted from the lowest at each wavevector.", "The phonons' mesh has 405 wavevectors, and a listed mode's share of the heat is that of all its equivalent wavevectors together. The modes nearest Γ also stand for the longer waves that the mesh misses, so their shares, and those of the lowest frequencies, depend on the mesh.", "Tunnelling between branches is in the conductivity, and is left out of the shares of the heat and of the medians.", "An element's sites are numbered in the order in which the structure lists them.", "Wavevectors q are in the reciprocal axes of the conventional cell.", "The values leave out spin–orbit coupling.", "The remaining notes are on the crystal's structure and ground state.", "In a wide-gap oxide of Ti, V, Nb, Ta, Mo or W, the gap in r²SCAN is typically 0 to 15% below the measured edge of absorption, by our tests."], "values": {"conductivity_W_per_m_K": 3.4, "conductivity_by_axis_W_per_m_K": {"a": 3.2, "b": 3.5, "c": 3.3}, "isotopically_pure_conductivity_W_per_m_K": 3.4, "conductivity_in_100_nm_grains_W_per_m_K": 2.7, "conductivity_by_axis_within_one_100_nm_grain_W_per_m_K": {"a": 2.6, "b": 2.7, "c": 2.6}, "frequency_below_which_heat_is_carried_in_100_nm_grains_cm-1": {"50%": 82, "90%": 319}, "percent_of_heat_by_the_lowest_three_branches_in_100_nm_grains": 52, "lattice_thermal_diffusivity_mm2_per_s": 1.3, "isochoric_heat_capacity_MJ_per_m3_K": 2.55, "heat_carriers": {"median_free_path_nm": 18, "median_speed_km_per_s": 2.9, "median_lifetime_ps": 5.6, "percent_of_heat_capacity_that_carries_half_the_heat": 0.65}, "frequency_below_which_heat_is_carried_cm-1": {"50%": 66, "90%": 289}, "percent_of_heat_by_frequency_cm-1": {"0 to 50": 33, "50 to 100": 36, "100 to 150": 10, "150 to 200": 7, "200 to 250": 2, "250 to 300": 4, "300 to 350": 4, "over 350": 5}, "percent_of_heat_by_branch": {"1": 19, "2": 25, "3": 20, "4": 2, "5": 2, "6": 1, "7 to 60": 31}, "modes_that_carry_the_most_heat": [{"branch": 2, "at": "q = (0, 1/9, 0)", "equivalent_wavevectors": 2, "frequency_cm-1": 25, "speed_km_per_s": 3.8, "lifetime_ps": 55, "percent_of_heat": 3.6}, {"branch": 3, "at": "q = (0, 1/9, 0)", "equivalent_wavevectors": 2, "frequency_cm-1": 42, "speed_km_per_s": 6.2, "lifetime_ps": 20, "percent_of_heat": 3.6}, {"branch": 3, "at": "q = (1/9, 0, −1/5)", "equivalent_wavevectors": 2, "frequency_cm-1": 50, "speed_km_per_s": 6.4, "lifetime_ps": 17, "percent_of_heat": 3.5}, {"branch": 3, "at": "q = (1/9, 0, 0)", "equivalent_wavevectors": 2, "frequency_cm-1": 53, "speed_km_per_s": 6.3, "lifetime_ps": 14, "percent_of_heat": 3.1}, {"branch": 3, "at": "q = (0, 1/9, 1/5)", "equivalent_wavevectors": 4, "frequency_cm-1": 68, "speed_km_per_s": 5.9, "lifetime_ps": 9.5, "percent_of_heat": 2.9}, {"branch": 2, "at": "q = (0, 0, 1/5)", "equivalent_wavevectors": 2, "frequency_cm-1": 31, "speed_km_per_s": 3.6, "lifetime_ps": 36, "percent_of_heat": 2.5}, {"branch": 1, "at": "q = (1/9, 1/9, −1/5)", "equivalent_wavevectors": 4, "frequency_cm-1": 36, "speed_km_per_s": 3.4, "lifetime_ps": 25, "percent_of_heat": 2.5}, {"branch": 3, "at": "q = (0, 0, 1/5)", "equivalent_wavevectors": 2, "frequency_cm-1": 55, "speed_km_per_s": 6.2, "lifetime_ps": 9.4, "percent_of_heat": 2.0}], "heat_capacity_weighted_anharmonic_linewidth_percent_of_frequency": 2.9, "cubic_forces_at_classical_thermal_displacements_percent_of_harmonic": 14, "four_phonon_percent_of_heat_carrying_phonons_scattering": 12, "tunnelling_percent_of_conductivity": 17}, "structure": {"cell": {"a": 5.703, "b": 5.704, "c": 9.862, "beta": 125.28}, "sites": [["Sr", "4e", 0.2539, 0.0201, 0.7499], ["Sc", "2a", 0, 0, 0], ["Ta", "2d", 0.5, 0, 0.5], ["O", "4e", 0.197, 0.0098, 0.2569], ["O", "4e", 0.2619, 0.7173, 0.0309], ["O", "4e", 0.3153, 0.2299, 0.0316]], "relaxed_in": "r²SCAN", "starting_structure": "a calculated one from the Materials Project"}, "ground_state": {"method": "r²SCAN", "program": "dft", "energy_above_hull_meV_per_atom": 0, "magnetic_order": "none"}, "notes_on_the_results": {"notes": ["The conductivity would be 12% higher without four-phonon scattering, and 1% lower in the relaxation-time approximation.", "Our own correction for the longest sound waves, which phono3py's mesh samples poorly, gives 13% of the conductivity.", "The grains' walls are taken to scatter every phonon. The conductivity in grains includes 0.58 W/(m K) of tunnelling, which was calculated again with the walls' scattering added to the modes' widths. The values by axis within one grain include tunnelling.", "Tunnelling isn't calculated again for the mean values without four-phonon scattering and with one isotope of each element, but is held at 0.58 W/(m K).", "By the fitted force constants, the lowest optical mode at Γ is 80 cm⁻¹, with 58% of its kinetic energy on Sr and 42% on O (20% on O2 and 19% on O3); and the lowest mode of the waves that double the cell, at q = (0, 0, 1/2), is 64 cm⁻¹, moving the atoms mostly along b, with 52% of its kinetic energy on Sr, 27% on Ta and 14% on O. A mode can be low because its atoms are heavy, so these shares needn't show which atom is held most loosely.", "A separate calculation of its harmonic spectrum, by frozen waves, found no imaginary mode at its own wavevectors."]}, "run_times": {"this_property": ["Drawing of randomly displaced supercells: 3 s on 4 vCPUs (AMD EPYC).", "r²SCAN single point, 67 runs: from 15 s (60 atoms, 6 k-points) to 3.3 min (80 atoms, 6 k-points) on 4 vCPUs, summing to 57 min.", "r²SCAN single point, 5 runs: from 8 s (100 atoms, 4 k-points) to 23 s (100 atoms, 2×2×2 k-mesh) on 16 vCPUs, summing to 74 s.", "r²SCAN single point, 2 runs (100 atoms, 9 k-points): 3 to 4 s each on one H100 GPU.", "r²SCAN DFPT permittivity and Born charges with their ground state (20 atoms, 36 k-points, further k-points of its own for the field's response): 13 s on 16 vCPUs (AMD EPYC).", "phono3py and FourPhonon, phonon Boltzmann transport with three-phonon scattering and randomly sampled four-phonon processes, after a fit of force constants to given forces (20 atoms, 405 three-phonon q-points): 7.5 min on 16 vCPUs (AMD EPYC).", "Together these used 6.2 vCPU-hours and 7 s of an H100."]}}